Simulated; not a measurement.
{"conductor": "W (bcc)", "grain_boundary": "asymmetric 52.2° boundary (3 -4 0)/(2 -11 10) (Σ75)", "guest": "C", "series": ["One C atom in each repeat of the asymmetric 52.2° boundary (3 -4 0)/(2 -11 10) (Σ75) of W (bcc)"], "method_of_the_energies": "Plane-wave PAW DFT in our DFT code, at 0 K, without vibrations or spin–orbit coupling. The periodic cell has 294 atoms, and two boundaries about 16 Å apart, which an inversion makes alike. r²SCAN relaxed its atoms (to 0.015 eV/Å, on a coarser mesh, and without the program's test for saddles) and its third vector. The energies are single points on a mesh of 14 k-points in the whole zone, in a single layer along the normal, with a Gaussian smearing of 0.15 eV extrapolated to none, and with the search for lower electronic states on. Those in PBEsol and RPBE are on r²SCAN's structures, scaled evenly to each method's own bulk volume. The plane waves fade out smoothly around 540 eV in r²SCAN, 510 eV in PBEsol and 510 eV in RPBE. The segregation energy is the cost of moving the guest to the boundary from the perfect crystal, so a negative one favours the boundary. In the perfect crystal the guest has the lowest of 2 forms that r²SCAN relaxed, in holes that a learned potential proposed or in an atom's place. That cell is fixed, and has 144 sites and 64 k-points. Any of the host's atoms that are gained or lost count at the bulk's energy. The clean boundary has the same cutoffs and k-points.", "method_of_the_resistance": "Landauer transmission at zero bias between two semi-infinite perfect crystals, from plane-wave PAW DFT in our DFT code, in r²SCAN, PBEsol and LAK (the meta-GGA of Lebeda, Aschebrock and Kümmel), all on one structure. The junction's potential comes from a slab of 430 atoms, with about 15 Å or more of each crystal, k-points that span 38 Å or more, a Gaussian smearing of 0.1 eV and no search for lower electronic states. Each crystal's potential comes from a bulk run of its own. The plane waves fade out smoothly around 540 eV in r²SCAN, 510 eV in PBEsol and 570 eV in LAK. The conductance per area, G, is averaged over the electrons' energies at 300 K, with the atoms at rest, and is summed over 32 inequivalent k-points in r²SCAN, on a fixed mesh of 10×6. With G₁ and G₂ the perfect crystals' ballistic conductances, the specific resistance is 1/G − (1/G₁ + 1/G₂)/2, a formula that takes the arriving electrons' directions to be randomised. 1 fΩ m² is 10⁻¹⁵ Ω m². The junction is one boundary of the periodic cell, cut midway to the next on each side, and not relaxed again. The program's second, refined self-consistent run was left out.", "structure_found_by": "The clean boundary is the lowest that r²SCAN relaxed after a search on learned potentials. The learned potential PET-MAD relaxed one C atom in each of 248 of the boundary's holes, which gave 135 unlike sites that lie within 4 Å of its plane and beside a disturbed atom. This series takes that potential's three lowest, and others spread evenly over its ranks. This one was number 43 from the lowest, and r²SCAN relaxed it, with no annealing. The guests repeat with the cell.", "tests": "For three lone O and C atoms at such boundaries in Ru and Cu, finer meshes at the boundary changed the segregation energy by at most 0.025 eV (2.5%). A finer sum over k-points, with 15 Å of each crystal in place of 11, changed the added resistance by at most 3% of itself. Thicker grains weren't tested with a guest. Without one, grains about 1.7 times as thick changed the resistance by 7% in MoSi2, by 4% in Cu and by under 2% in seven other conductors. On 15 ordered grain boundaries in 11 conductors, 25 Å of each crystal in the slab changed the resistance by at most 0.5%. As a second code, SIESTA with TBtrans repeated 21 of our smaller general boundaries and faults in PBEsol, on the same structures and by the same formula. Of those, 9 had guests, and all were drawn at random. Our DFT code's whole resistance differed from SIESTA's by a median 0.9%, and by at most 19%.", "lab_check": "We found no usable measurement of what a known amount of an impurity adds to a boundary's resistance. On elemental metals' clean boundaries this method missed its lab check, as in earlier studies, since real polycrystals resisted up to several times as much. These energies haven't been compared with measurements.", "geometry": {"chosen": "At random, from the boundaries with unlike planes on the two sides that fit a small periodic cell, are turned by over 15° and lie over 10° from a symmetric one, leaving out those near Σ3 to Σ11. It stands for a general boundary, but isn't a draw from a real film's.", "lower grain": {"plane": "(3 -4 0)", "along_x": "[0 0 -1]"}, "upper grain": {"plane": "(2 -11 10)", "along_x": "[-1 -2 -2]"}, "disorientation_deg": 52.2, "that_smallest_equivalent_rotation's_axis_from_the_boundary's_normal_deg": 90, "sigma": 75, "largest_strain_of_either_grain_in_the_plane_percent": 0.0, "r²SCAN_lattice_constants_A": [3.169, 3.169, 3.169]}, "guests_per_nm2": 0.66, "segregation_energy_eV": {"r²SCAN": -1.63, "PBEsol": -1.68, "RPBE": -1.54}, "resistance": {"r²SCAN": {"specific_resistance_fOhm_m2": 1.66, "conductance_per_fOhm_m2": 0.3463, "perfect_crystal's_ballistic_conductance_per_fOhm_m2": {"lower grain": 0.812, "upper grain": 0.82}, "percent_of_channels_reflected": {"lower grain": 57.3, "upper grain": 57.8}, "percent_that_must_reflect_for_want_of_a_channel_at_the_same_wavevector_of_this_cell": {"lower grain": 9.0, "upper grain": 9.0}, "change_in_the_resistance_on_every_other_k_point_percent": 0.4}, "PBEsol": {"specific_resistance_fOhm_m2": 1.52, "conductance_per_fOhm_m2": 0.3792, "perfect_crystal's_ballistic_conductance_per_fOhm_m2": {"lower grain": 0.887, "upper grain": 0.899}, "percent_of_channels_reflected": {"lower grain": 57.2, "upper grain": 57.8}, "percent_that_must_reflect_for_want_of_a_channel_at_the_same_wavevector_of_this_cell": {"lower grain": 8.0, "upper grain": 9.0}, "change_in_the_resistance_on_every_other_k_point_percent": 0.7}, "LAK": {"specific_resistance_fOhm_m2": 2.04, "conductance_per_fOhm_m2": 0.2895, "perfect_crystal's_ballistic_conductance_per_fOhm_m2": {"lower grain": 0.711, "upper grain": 0.707}, "percent_of_channels_reflected": {"lower grain": 59.3, "upper grain": 59.0}, "percent_that_must_reflect_for_want_of_a_channel_at_the_same_wavevector_of_this_cell": {"lower grain": 9.0, "upper grain": 9.0}, "change_in_the_resistance_on_every_other_k_point_percent": -1.9}, "PBEsol+SOC": {"no_result": "It ran out of memory."}}, "its_range_across_methods_as_percent_of_their_mean": 30.2, "resistivity_that_one_such_boundary_across_a_line_every_10_nm_would_add_uOhm_cm": {"r²SCAN": 16.6, "PBEsol": 15.2, "LAK": 20.4}, "the_clean_boundary": {"r²SCAN_energy_J_m2": 2.64, "specific_resistance_fOhm_m2": {"r²SCAN": 1.63, "PBEsol": 1.48, "LAK": 2.01}}, "added_resistance": {"fOhm_m2": {"r²SCAN": 0.04, "PBEsol": 0.04, "LAK": 0.04}, "as_percent_of_the_clean": {"r²SCAN": 2.2, "PBEsol": 2.7, "LAK": 1.9}, "agreement": "Every method has the resistance rise.", "fOhm_m2_on_every_other_k_point": {"r²SCAN": 0.06, "PBEsol": 0.04, "LAK": 0.1}}, "the_boundary": {"about": "In r²SCAN, against the perfect crystal with as many atoms. An atom is disturbed if its dozen or so nearest neighbours lie, as a root mean square, over 0.27 Å from their places on either side. Those counts, the distances and the holes are of the host's atoms alone. A guest's neighbours reach to 1.25 times its shortest bond to another element, allowing for the atoms' sizes.", "guests": [{"height_over_the_boundary's_plane_A": 0.5, "neighbours_A": [["W", 2.11], ["W", 2.14], ["W", 2.14], ["W", 2.16], ["W", 2.16], ["W", 2.18]], "Voronoi_volume_A3": 10.3, "Bader_charge_e": -1.66}], "the_guest_in_the_bulk": {"sort": "an added atom", "neighbours_A": [["W", 1.93], ["W", 1.93], ["W", 2.2], ["W", 2.2], ["W", 2.2], ["W", 2.2]], "Voronoi_volume_A3": 9.3, "Bader_charge_e": -1.73}, "farthest_that_a_host_atom_moved_A": 1.09, "with_the_guests": {"repeat's_area_A2": 150.6, "excess_volume_A3_per_A2": 0.31, "disturbed_atoms_per_nm2": 32.5, "thickness_of_their_layer_A": 5.5, "change_in_pairs_within_3.83_A_per_nm2": {"W–W": -10.0}, "shortest_distances_A": {"W–W": {"here": 2.48, "in_the_bulk": 2.74}}, "roomiest_hole's_distance_to_its_atoms_A": {"here": 2.3, "in_the_bulk": 1.77}}, "clean": {"repeat's_area_A2": 150.6, "excess_volume_A3_per_A2": 0.27, "disturbed_atoms_per_nm2": 31.2, "thickness_of_their_layer_A": 5.3, "change_in_pairs_within_3.83_A_per_nm2": {"W–W": -8.0}, "shortest_distances_A": {"W–W": {"here": 2.43, "in_the_bulk": 2.74}}, "roomiest_hole's_distance_to_its_atoms_A": {"here": 2.26, "in_the_bulk": 1.77}}}, "structure": {"repeat_in_the_plane_A": [[9.507, 0.0, 0.0], [-3.169, 15.8449, 0.0]], "lower_crystal": {"fills_the_heights_below_A": 0.0, "vectors_A": [[-3.169, 0.0, 0.0], [0.0, -15.8449, 0.0], [1.5845, -2.2183, 0.3169]], "atoms_A": [["W", 5.546, 9.032, -0.158]]}, "atoms_between_A": [["W", 0.804, 6.815, 0.157], ["W", 3.972, 6.817, 0.157], ["W", 7.144, 6.816, 0.159], ["W", 2.399, 4.593, 0.457], ["W", 5.572, 4.595, 0.463], ["W", -0.767, 4.59, 0.466], ["W", 0.809, 2.363, 0.761], ["W", 3.982, 2.365, 0.761], ["W", 7.149, 2.365, 0.763], ["W", 2.375, 0.16, 1.112], ["W", 5.544, 0.155, 1.123], ["W", 8.709, 0.154, 1.125], ["W", 0.763, 13.803, 1.44], ["W", -2.405, 13.802, 1.446], ["W", 3.934, 13.797, 1.453], ["W", -0.832, 11.576, 1.748], ["W", 2.346, 11.576, 1.755], ["W", 5.51, 11.58, 1.761], ["W", 7.111, 9.34, 2.048], ["W", 0.778, 9.334, 2.05], ["W", 3.95, 9.337, 2.057], ["W", 5.569, 7.13, 2.394], ["W", -0.769, 7.121, 2.394], ["W", 2.398, 7.116, 2.398], ["W", 4.007, 4.926, 2.662], ["W", 0.832, 4.92, 2.665], ["W", 7.175, 4.924, 2.671], ["W", 2.416, 2.684, 2.942], ["W", 5.587, 2.683, 2.956], ["W", 8.735, 2.675, 2.966], ["W", 0.763, 0.465, 3.353], ["W", 3.943, 0.465, 3.367], ["W", 7.096, 0.46, 3.367], ["W", -0.853, 14.138, 3.672], ["W", 2.308, 14.132, 3.686], ["W", 5.486, 14.123, 3.707], ["W", 0.715, 11.912, 3.919], ["W", 7.06, 11.922, 3.957], ["W", 3.905, 11.898, 3.961], ["W", -0.83, 9.633, 4.214], ["W", 2.35, 9.624, 4.226], ["W", 5.52, 9.651, 4.251], ["W", 4.013, 7.409, 4.654], ["W", 7.194, 7.413, 4.66], ["W", 0.841, 7.397, 4.68], ["W", 5.655, 5.238, 4.883], ["W", 2.485, 5.219, 4.901], ["W", -0.689, 5.222, 4.914], ["W", 0.899, 2.999, 5.043], ["W", 4.078, 3.01, 5.059], ["W", 7.215, 2.996, 5.101], ["W", 2.264, 0.792, 5.612], ["W", 8.564, 0.749, 5.701], ["W", 5.42, 0.771, 5.755], ["W", 3.752, 14.421, 5.951], ["W", 0.631, 14.476, 6.001], ["W", -2.495, 14.52, 6.003], ["W", 2.218, 12.18, 6.08], ["W", -0.927, 12.256, 6.092], ["W", 5.474, 12.302, 6.254], ["W", 0.682, 9.958, 6.276], ["W", 7.069, 9.945, 6.343], ["W", 3.873, 9.897, 6.348], ["W", 5.72, 7.675, 6.977], ["W", -0.596, 7.707, 7.112], ["W", 2.514, 7.512, 7.12], ["W", -0.497, 3.021, 7.137], ["W", 4.229, 5.418, 7.139], ["W", 2.725, 3.026, 7.163], ["W", 1.031, 5.289, 7.166], ["W", 7.407, 5.511, 7.213], ["W", 5.849, 3.284, 7.253], ["W", 2.097, 9.967, 8.331], ["W", 5.397, 10.393, 8.332], ["W", 4.902, 14.541, 8.343], ["W", -0.919, 10.511, 8.344], ["C", 5.529, 12.5, 8.387], ["W", 3.376, 12.314, 8.389], ["W", 0.663, 12.77, 8.391], ["W", -2.015, 13.447, 8.435], ["W", 2.177, 15.062, 8.483], ["W", -0.443, 15.801, 8.497], ["W", 0.104, 0.783, 8.676], ["W", 6.899, 1.432, 8.928], ["W", 4.212, 2.106, 9.158], ["W", 1.453, 3.013, 9.347], ["W", 8.314, 3.8, 9.417], ["W", 3.028, 5.221, 9.495], ["W", 5.677, 4.498, 9.519], ["W", 0.406, 5.998, 9.626], ["W", 4.716, 7.467, 9.655], ["W", 7.291, 6.71, 9.675], ["W", 2.114, 8.055, 10.078], ["W", -0.452, 8.791, 10.172], ["W", 6.462, 9.481, 10.376], ["W", 3.751, 10.317, 10.481], ["W", 1.131, 11.101, 10.518], ["W", 5.382, 12.535, 10.536], ["W", -1.511, 11.793, 10.562], ["W", 2.702, 13.343, 10.734], ["W", 0.048, 14.052, 10.739], ["W", -2.586, 14.801, 10.799], ["W", 4.285, 15.525, 10.921], ["W", 4.777, 0.384, 11.06], ["W", 2.12, 1.129, 11.188], ["W", 8.975, 1.878, 11.31], ["W", 6.323, 2.607, 11.428], ["W", 3.661, 3.351, 11.554], ["W", 1.011, 4.116, 11.686], ["W", 7.871, 4.852, 11.782], ["W", 5.23, 5.596, 11.853], ["W", 2.621, 6.307, 11.985], ["W", -0.02, 7.038, 12.13], ["W", 6.872, 7.756, 12.234], ["W", 4.24, 8.499, 12.339], ["W", 1.61, 9.271, 12.473], ["W", -1.006, 10.022, 12.58], ["W", 5.853, 10.765, 12.665], ["W", 3.22, 11.529, 12.764], ["W", 0.561, 12.27, 12.84], ["W", -2.082, 13.009, 12.905], ["W", 4.8, 13.746, 13.009], ["W", 2.147, 14.48, 13.115], ["W", -0.503, 15.208, 13.203], ["W", 0.021, 0.094, 13.305], ["W", 6.878, 0.825, 13.423], ["W", 4.23, 1.563, 13.538], ["W", 1.578, 2.295, 13.658], ["W", 8.437, 3.032, 13.766], ["W", 5.793, 3.771, 13.876], ["W", 3.156, 4.507, 13.985], ["W", 0.516, 5.249, 14.104], ["W", 7.377, 5.983, 14.213], ["W", 4.744, 6.723, 14.309], ["W", 2.115, 7.468, 14.426], ["W", -0.52, 8.215, 14.533], ["W", 6.352, 8.961, 14.637], ["W", 3.721, 9.711, 14.744], ["W", 1.088, 10.461, 14.847], ["W", -1.557, 11.209, 14.946], ["W", 5.314, 11.95, 15.043], ["W", 2.673, 12.69, 15.151], ["W", 0.027, 13.43, 15.245], ["W", -2.61, 14.165, 15.347], ["W", 4.253, 14.896, 15.457], ["W", 1.605, 15.633, 15.568], ["W", 2.128, 0.519, 15.674]], "upper_crystal": {"fills_the_heights_above_A": 15.73, "vectors_A": [[-9.507, 0.0, 0.0], [3.169, -15.8449, 0.0], [-2.6408, 0.7394, 0.1056]], "atoms_A": [["W", 8.99, 1.254, 15.783]]}}, "run_times": ["relaxations of the guest in the boundary's holes, on the learned potential PET-MAD (294 atoms): 970 s on 32 vCPUs (AMD EPYC).", "r²SCAN relaxation of the boundary with its guest, in our DFT code (294 atoms): 729 s on 32 vCPUs (Intel Xeon).", "r²SCAN single points of the grains' perfect crystals, in our DFT code (1 atoms): 8 s on 16 vCPUs (AMD EPYC).", "r²SCAN relaxation of the clean boundary, in our DFT code (292 atoms): 333 s on 32 vCPUs (Intel Xeon).", "relaxations of the guest in the perfect crystal's holes, on the learned potential PET-MAD (145 atoms): 57 s on 32 vCPUs (AMD EPYC).", "r²SCAN relaxation of the guest in the perfect crystal, in our DFT code, 2 runs (144 to 145 atoms): 381 to 758 s each on 16 vCPUs (AMD EPYC, Intel Xeon).", "r²SCAN single point of the perfect supercell, in our DFT code (144 atoms): 247 s on 16 vCPUs (Intel Xeon).", "r²SCAN single point of the guest in the perfect crystal, in our DFT code (145 atoms): 94 s on one H100.", "r²SCAN single point of the perfect supercell, in our DFT code (144 atoms): 69 s on one H100.", "PBEsol relaxation of the bulk, in our DFT code (1 atoms): 9 s on one H200.", "PBEsol single point of the guest in the perfect crystal, in our DFT code (145 atoms): 56 s on one H100.", "PBEsol single point of the perfect supercell, in our DFT code (144 atoms): 40 s on one H100.", "RPBE relaxation of the bulk, in our DFT code (1 atoms): 7 s on one H200.", "RPBE single point of the guest in the perfect crystal, in our DFT code (145 atoms): 57 s on one H100.", "RPBE single point of the perfect supercell, in our DFT code (144 atoms): 38 s on one H100.", "r²SCAN single point of the bicrystal with its guests, in our DFT code (294 atoms): 159 s on one H100.", "r²SCAN single points of the grains' perfect crystals, in our DFT code (1 atoms): 14 s on one H100.", "PBEsol single point of the bicrystal with its guests, in our DFT code (294 atoms): 86 s on one H100.", "PBEsol single points of the grains' perfect crystals, in our DFT code (1 atoms): 24 s on one H100.", "RPBE single point of the bicrystal with its guests, in our DFT code (294 atoms): 94 s on one H100.", "RPBE single points of the grains' perfect crystals, in our DFT code (1 atoms): 13 s on one H100.", "r²SCAN single point of the bicrystal, in our DFT code (292 atoms): 171 s on one H100.", "PBEsol single point of the bicrystal, in our DFT code (292 atoms): 103 s on one H100.", "RPBE single point of the bicrystal, in our DFT code (292 atoms): 94 s on one H100.", "r²SCAN transmission in our DFT code, 2 runs (429 to 430 atoms): 804 to 818 s each on one H100.", "PBEsol transmission in our DFT code, 2 runs (429 to 430 atoms): 771 to 797 s each on one H100.", "LAK transmission in our DFT code, 2 runs (429 to 430 atoms): 901 to 926 s each on one H100.", "transmission in our DFT code, with no result as it ran out of memory, 4 runs: 33 to 44 s each on one H100.", "PBEsol+SOC transmission in our DFT code, in which at least one calculation stopped for want of memory, 4 runs: 847 to 2,347 s each on 32 vCPUs (AMD EPYC, Intel Xeon).", "r²SCAN relaxation of the boundary with its guests taken out again, in our DFT code (292 atoms): 1,279 s on 32 vCPUs (Intel Xeon)."]}